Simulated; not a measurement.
{"formula": "PrFe4P12", "space_group": "Im-3", "property": "the elastic constants, and the bulk, shear and Young's moduli", "method": {"name": "small strains, starting from the crystal as relaxed in optB88-vdW", "program": "VASP 6.6.1", "run_in": "optB88-vdW", "as_run": ["VASP strained the relaxed crystal, in optB88-vdW."], "in_general": "The cell is strained slightly along each independent direction, its atoms are relaxed, and the elastic constants are read from the stresses, in the ground state's own method and magnetic order. The moduli are Hill's means for a dense polycrystal at 0 K. They say how a perfect crystal gives at first, and nothing of when it yields or breaks. Our DFT code, VASP or ABINIT gives the forces and stresses, and our own scripts fit the constants to them. Outside our DFT code they also relax the atoms, and they correct VASP's stress for its cutoff.", "caveats": ["Our PAW files hold the 4f electrons of Pr in the core, as those of a trivalent ion, so its 4f moments and levels are left out unless a method treats that shell by name."]}, "notes": ["VASP strained the relaxed crystal, in optB88-vdW."], "values": {"bulk_modulus_in_GPa": 149, "shear_modulus_in_GPa": 116, "Young's_modulus_in_GPa": 276}, "structure": {"cell": {"a": 7.862}, "sites": [["Pr", "2a", 0, 0, 0], ["Fe", "8c", 0.25, 0.25, 0.25], ["P", "24g", 0, 0.1512, 0.3526]], "relaxed_in": "optB88-vdW", "starting_structure": "a measured one from the Crystallography Open Database"}, "notes_on_the_results": {"notes": ["Elastic constants in GPa (atoms relaxed under strains of about 2%): C₁₁ = 312, C₁₂ = 67.8, C₄₄ = 111.", "A polycrystal, by Hill's mean: bulk modulus 149 GPa, shear modulus 116 GPa, Young's modulus 276 GPa, Poisson's ratio 0.19."]}, "run_times": {"this_calculation": ["The learned potential PET-OMat, finite-difference Hessian to precondition DFT's relaxation, 2 runs (17 atoms): 12 to 13 s each on 4 vCPUs (AMD EPYC).", "VASP, optB88-vdW relaxation in a fixed cell for the elastic constants, 2 runs (17 atoms, 9×9×9 k-mesh, 3 steps): 18 to 21 min each on 32 vCPUs (Intel Xeon).", "Together these used 21 vCPU-hours."]}}